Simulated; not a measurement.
{"formula": "TiFePtZn", "space_group": "F-43m", "property": "magnetocrystalline anisotropy and orbital moments", "method": {"name": "r²SCAN with spin–orbit coupling, by second variation with a local stand-in for r²SCAN's exchange–correlation kernel in the spins' response", "program": "dft", "known_error": "On 20 ferromagnetic metals in our tests, given their measured structures and orders, it had the measured easy direction for 15 and the anisotropy constant within a factor of two for 10, but another order can reverse its sign."}, "notes": ["Orbital moments are means over a site's atoms, within atomic spheres, in second variation, and positive where parallel to the atom's spin.", "The finest k-mesh has 11,664 points, with 72 empty bands and a smearing of 0.1 eV.", "The anisotropy is for 0 K, and includes the dipolar energy. We haven't tested the orbital moments against measurements.", "The remaining notes are on the crystal's structure and ground state.", "r²SCAN puts the magnetic metals Cr, Fe and Co too low in energy beside many of their compounds, so one that has been made can seem unstable, most of all where that element is among its competing phases.", "r²SCAN can give a metal moments that are too large, or that the real one lacks, and can choose the wrong order."], "caution": "Some of these results are doubtful; see the notes after them.", "structure": {"cell": {"a": 6.071}, "sites": [["Ti", "4a", 0, 0, 0], ["Fe", "4c", 0.25, 0.25, 0.25], ["Pt", "4d", 0.75, 0.75, 0.75], ["Zn", "4b", 0.5, 0.5, 0.5]], "relaxed_in": "r²SCAN", "starting_structure": "a calculated one from the Open Quantum Materials Database"}, "values": {"anisotropy_constant_MJ_per_m3": -4.46, "anisotropy_energy_meV_per_magnetic_atom": -1.6, "easy_plane_at_right_angles_to": "c", "direction_is_clear_of_the_k_point_error": true, "orbital_moments_μB": {"spins along c": {"Fe": 0.066, "Pt": 0.031}, "spins along a": {"Fe": 0.065, "Pt": 0.007}}}, "ground_state": {"method": "r²SCAN", "program": "dft", "energy_above_hull_meV_per_atom": 101, "magnetic_order": "antiferromagnetic"}, "notes_on_the_results": {"notes": ["In the calculated order, spins are opposed in 2/3 of the Fe–Fe pairs at 4.29 Å and in none at 6.07 Å. The real crystal's pattern can be another.", "Spin–orbit coupling is added to the collinear state by second variation. In r²SCAN the spin moments within atomic spheres are Fe ±2.58, Pt ±0.10 μB.", "The spins lie in the plane at right angles to c. Along c they cost 1.56 meV per magnetic atom more, so K = −4.46 MJ/m³, to within about 0.72 from the k-points and their smearing. The order has less symmetry than the crystal, and this is for the domain whose spins are reversed by the shortest step along [011] and kept by that along [110].", "In meV per magnetic atom, the energy along a less that along c is made of −1.52 from spin–orbit coupling in second variation and −0.03 from the dipolar fields of every atom's moment (without a sample's shape). Half the change in each element's spin–orbit energy is Ti +0.02, Fe −0.13, Pt −1.49, Zn +0.01. That splits what two elements cause together equally between them, and would add up to the first part if second order were exact.", "The DFT code's own check of how the spins respond is poor here, so second variation may be far off a self-consistent result.", "The remaining notes are on the crystal's structure and ground state.", "In its magnetic order, a distortion strains the crystal by up to 1.2%, which is averaged out in the structure that is given."]}, "run_times": {"this_property": ["r²SCAN single point with force-theorem magnetic anisotropy (8 atoms, 432 k-points, spin-polarised): 2.7 min on 4 vCPUs (AMD EPYC).", "r²SCAN single point with force-theorem magnetic anisotropy, 2 runs (8 atoms, 432 k-points, spin-polarised): 1.9 min (3,456-point k-mesh for the non-self-consistent bands) and 5.6 min (11,664-point k-mesh for the non-self-consistent bands) on 16 vCPUs (AMD EPYC).", "pymatgen, Ewald sums of magnetic dipoles: 1 s on 4 vCPUs (Intel Xeon).", "Together these used 2.2 vCPU-hours."]}}